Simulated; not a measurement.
{"formula": "Ba2Sr3CaMg2Si4O16", "space_group": "Pm", "property": "Seebeck coefficient against doping and temperature", "of": {"carriers": "electrons"}, "method": {"name": "Boltzmann equation at a constant relaxation time, on HSE06's bands with spin–orbit coupling, as our own script fitted them to its levels and r²SCAN's", "program": "The DFT code and BoltzTraP2 26.3.1", "known_error": "In our only tests with gaps over 1 eV in r²SCAN, on three oxides and TiCoSb, whose gaps reach 2.2 eV, it fell short of all 14 measured coefficients, typically by a third. Our checks add no k-points between the lines that a note describes, so a value can occasionally be off by several times what they show, above all where many bands cross near an edge, as in a supercell."}, "notes": ["But for a few atoms, the crystal's cell is nearly 2 copies of a smaller one. The smaller cell's bands and phonon branches are folded into this one's zone, so a gap may be direct, or a state or mode lie at Γ, only by that folding.", "Each mass is that of one parabolic band with as many electrons and the same conductivity or Seebeck coefficient.", "The values without an axis are for grains of all orientations side by side. In so low a symmetry the axes are the conductivity's principal ones, which are found anew at each doping and temperature.", "While one sign of carrier conducts, the coefficient depends on how the relaxation time changes with energy, and not on its length. The second set of values has scattering in proportion to the density of states, which in doped crystals missed measurements by more, nearly always falling short, and sometimes had the wrong sign.", "The highest power factor is sought among the dopings of 10¹⁷ to 10²¹ per cm³ that give the coefficient the carriers' own sign, and leave the Fermi level within 0.5 eV of the gap.", "Doping only moves the Fermi level in the static crystal's bands, which is crude at 10²¹ per cm³. Phonon drag and polarons are left out, and whether the crystal can be so doped or so heated isn't calculated.", "The remaining notes are on the crystal's structure and ground state.", "The gap in r²SCAN is typically 20 to 30% too narrow, by our tests."], "caution": "Some of these results are doubtful; see the notes after them.", "structure": {"cell": {"a": 6.969, "b": 5.479, "c": 9.485, "beta": 90}, "sites": [["Ba", "1a", 0, 0, 0], ["Ba", "1b", 0.0003, 0.5, 0.5001], ["Sr", "1a", 0.3411, 0, 0.668], ["Sr", "1a", 0.6612, 0, 0.3333], ["Sr", "1b", 0.341, 0.5, 0.1655], ["Ca", "1b", 0.6681, 0.5, 0.8341], ["Mg", "1a", 0.5004, 0, 0.9987], ["Mg", "1b", 0.5005, 0.5, 0.5017], ["Si", "1a", 0.23, 0, 0.3336], ["Si", "1a", 0.7723, 0, 0.669], ["Si", "1b", 0.2262, 0.5, 0.8332], ["Si", "1b", 0.7723, 0.5, 0.1644], ["O", "1a", 0.0004, 0, 0.3333], ["O", "1a", 0.0016, 0, 0.6675], ["O", "1a", 0.3249, 0, 0.1752], ["O", "1a", 0.6782, 0, 0.8271], ["O", "1b", 0.0016, 0.5, 0.1659], ["O", "1b", 0.3205, 0.5, 0.6749], ["O", "1b", 0.6776, 0.5, 0.3234], ["O", "1b", 0.9941, 0.5, 0.8336], ["O", "2c", 0.3216, 0.2628, 0.9121], ["O", "2c", 0.3242, 0.2375, 0.413], ["O", "2c", 0.6777, 0.2395, 0.5912], ["O", "2c", 0.6781, 0.2641, 0.0836]], "relaxed_in": "r²SCAN", "starting_structure": "a calculated one from the Alexandria database"}, "values": {"net_doping_per_cm3": [1e+18, 1e+19, 1e+20, 1e+21], "seebeck_coefficient_microvolt_per_K": {"300 K": [-381, -192, -59, null], "600 K": [-472, -277, -112, null], "900 K": [-529, -333, -155, null]}, "seebeck_coefficient_with_scattering_by_density_of_states_microvolt_per_K": {"300 K": [-337, -153, -36, null], "600 K": [-424, -231, -78, null], "900 K": [-478, -283, -115, null]}, "seebeck_coefficient_by_axis_microvolt_per_K": {"best conducting": {"300 K": [-381, -192, -60, null], "600 K": [-473, -279, -114, null], "900 K": [-531, -335, -157, null]}, "second": {"300 K": [-381, -192, -60, null], "600 K": [-472, -277, -112, null], "900 K": [-529, -333, -156, null]}, "third": {"300 K": [-380, -191, -58, null], "600 K": [-470, -275, -109, null], "900 K": [-525, -329, -151, null]}}, "conductivity_over_relaxation_time_1e18_per_ohm_m_s": {"300 K": [0.067, 0.67, 6.2, null], "600 K": [0.065, 0.65, 6.2, null], "900 K": [0.064, 0.63, 6.2, null]}, "conductivity_over_relaxation_time_by_axis_1e18_per_ohm_m_s": {"best conducting": {"300 K": [0.073, 0.73, 6.9, null], "600 K": [0.071, 0.71, 6.9, null], "900 K": [0.07, 0.7, 7.0, null]}, "second": {"300 K": [0.071, 0.71, 6.6, null], "600 K": [0.069, 0.69, 6.6, null], "900 K": [0.068, 0.68, 6.6, null]}, "third": {"300 K": [0.056, 0.56, 5.2, null], "600 K": [0.054, 0.54, 5.1, null], "900 K": [0.052, 0.52, 5.0, null]}}, "fermi_level_above_the_conduction_band_bottom_eV": {"300 K": [-0.05, 0.02, 0.18, null], "600 K": [-0.15, -0.03, 0.17, null], "900 K": [-0.28, -0.09, 0.14, null]}, "conductivity_mass_in_electron_masses": {"300 K": [0.42, 0.42, 0.45, null], "600 K": [0.43, 0.44, 0.45, null], "900 K": [0.44, 0.44, 0.45, null]}, "seebeck_mass_in_electron_masses": {"300 K": [0.42, 0.42, 0.43, null], "600 K": [0.42, 0.42, 0.45, null], "900 K": [0.44, 0.44, 0.46, null]}, "highest_power_factor_over_relaxation_time_1e10_W_per_m_K2_s": {"300 K": 2.7, "600 K": null, "900 K": 16}, "doping_at_that_power_factor_per_cm3": {"300 K": 2e+19, "600 K": null, "900 K": 3e+20}, "seebeck_coefficient_at_that_power_factor_microvolt_per_K": {"300 K": -134, "600 K": null, "900 K": -101}, "gap_of_these_bands_eV": 6.65}, "ground_state": {"method": "r²SCAN", "program": "dft", "energy_above_hull_meV_per_atom": 7, "magnetic_order": "none"}, "notes_on_the_results": {"notes": ["The bands are r²SCAN's, corrected by a fit to HSE06's own levels at 36 k-points. Near the edges the fit misses a point that is left out of it by about 6 meV, on average.", "The bands have a gap of 6.65 eV, against a gap of 5.75 eV in r²SCAN with spin–orbit coupling.", "Within 0.3 eV of their bottom, the conduction bands have minima at Γ (one valley).", "The sums count the calculated bands' states within 1.2 eV of the band edges, with BoltzTraP2's limit on the Fermi function's argument (fd._FD_XMAX) set to 60. For the second set, our script finds the mean squared velocity at each energy in bins of 0.005 meV, on up to eight randomly shifted k-meshes.", "BoltzTraP2 interpolated the bands from 540 k-points that symmetry leaves distinct, and misses further points near the edges by about 1 meV. The crystal's lattice planes lie up to 9.5 Å apart, so each k-point near a band edge was put on a line of 12 across the zone, at right angles to those planes. As a check, the sums were repeated with lines of half as many, and with a Fourier series that is smoother from one line to the next, each time with other random shifts. That changes the given tables of Seebeck coefficients and conductivities by 3% or less, with a coefficient's size taken as at least 86 μV/K and at most 500. Any that it changes by over 5%, or doesn't give, is null, as is an axis's coefficient wherever its conductivity is. So is any mass or power factor that rests on one, or itself changes by over 10%, or whose best doping isn't settled.", "A null Seebeck coefficient at one doping is where the Fermi level would lie over 0.5 eV beyond the gap, which wasn't calculated."]}, "run_times": {"this_property": ["r²SCAN+SOC single point with band energies, 6 runs (28 atoms, 32 k-points): from 32 s (bands at 6 k-points) to 2.6 min (bands at 71 k-points) on 16 vCPUs (Intel Xeon), summing to 9.5 min.", "Gaussian-process model of a hybrid's correction to the bands, 3 runs: 2 to 3 s each on 4 vCPUs (AMD EPYC), summing to 7 s.", "HSE06+SOC single point with band energies, 4 runs (28 atoms, 12 k-points, light settings): from 89 s to 3.6 min (both of those: bands at 9 k-points) on 32 vCPUs, summing to 10 min.", "r²SCAN+SOC single point with band energies, 5 runs (28 atoms, 32 k-points): from 2.2 min to 14 min (both of those: bands at 70 k-points) on 16 vCPUs (Intel Xeon), summing to 26 min.", "BoltzTraP2, band interpolation and Boltzmann transport, 3 runs (28 atoms, 44 bands): from 38 s (540 irreducible k-points) to 45 s (351 irreducible k-points) on 4 vCPUs (Intel Xeon), summing to 2.1 min.", "BoltzTraP2, band interpolation and search for valleys (28 atoms, 44 bands, 193 irreducible k-points): 4 s on 4 vCPUs (Intel Xeon).", "Together these used 15 vCPU-hours."]}}